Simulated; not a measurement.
{"formula": "Sc6FeS2", "space_group": "P-62m", "property": "magnetic ground state among collinear orders", "method": {"name": "r²SCAN", "program": "dft", "known_error": "On metals of V to Ni other than oxides and halides in our tests, it told rightly whether a magnet has a net moment or is an antiferromagnet in 82 of 96, made strong magnets' net moments 14% too large on average, and gave moments to 13 of 22 that have no magnetic order. Its competing phases and elements may have used any of our builds. Put on one zero, their energies agreed within 0.13 meV per atom in nine of ten, but about one magnetic run in fifty ended in another state."}, "notes": ["The moments are spins alone, and a site's is that within a sphere whose radius is about 0.4 of its atom's shortest bond.", "A label such as Sc1 counts that element's sites, in the structure's order.", "Moments that are too large can reverse the polarisation's sign, as they do in iron.", "In our tests r²SCAN made most magnetic metals' net moments too large, a few by over half. A weak moment can be several times too large, and even a large one may not be real."], "caution": "Some of these results are doubtful; see the notes after them.", "structure": {"cell": {"a": 7.241, "c": 3.7}, "sites": [["Sc", "3f", 0.4047, 0, 0], ["Sc", "3g", 0.7502, 0, 0.5], ["Fe", "1a", 0, 0, 0], ["S", "2d", "1/3", "2/3", 0.5]], "relaxed_in": "r²SCAN", "starting_structure": "a calculated one from the Alexandria database"}, "values": {"magnetic_order": "ferromagnetic", "kind_of_order_is_decided_in_this_method": true, "net_moment_μB_per_formula_unit": 1.85, "magnetisation_T": 0.13, "site_moments_μB": {"Sc1": 0.08, "Sc2": -0.12, "Fe": 2.13}, "spin_polarisation_at_fermi_level_percent": -8, "list_of_orders": [{"order": "parallel spins", "energy_meV_per_magnetic_atom": 0}, {"order": "spins opposed in none of the Fe–Fe pairs at 3.71 Å and 1/3 at 7.23 Å", "energy_meV_per_magnetic_atom": 13.8}, {"order": "spins opposed in none of the Fe–Fe pairs at 3.71 Å and 2/3 at 7.23 Å", "energy_meV_per_magnetic_atom": 19.6}, {"order": "spins opposed in half of the Fe–Fe pairs at 3.71 Å and none at 7.23 Å", "energy_meV_per_magnetic_atom": 49}, {"order": "spins opposed in all of the Fe–Fe pairs at 3.71 Å and none at 7.23 Å", "energy_meV_per_magnetic_atom": 71}]}, "ground_state": {"method": "r²SCAN", "program": "dft", "energy_above_hull_meV_per_atom": 154}, "notes_on_the_results": {"notes": ["By their coarse meshes of k-points, the list's energies can be several meV off.", "The polarisation is averaged over about 0.1 eV, and is negative since it favours the minority spin.", "This is the lowest state found from 12 collinear starts. The list's distances and energies, per Fe, are from rougher runs with fewer k-points, on the structure relaxed from parallel spins. With the two compared states relaxed and with the full k-points, the best other state of short period (spins opposed in none of the pairs at 3.71 Å and 2/3 at 7.23 Å) lies 18.4 meV per Fe higher. An order that turns over less often, as with two layers up and two down, or unevenly, as with one spin in four, lies closer to parallel spins, at +15.0 meV per Fe with the full k-points, but isn't counted as the best other state. The list leaves out further states, from +51 up."]}}